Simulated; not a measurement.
{"formula": "Cu3GaGe", "space_group": "Pmmn", "property": "relaxed structure and formation energy", "method": {"name": "r²SCAN", "program": "dft", "known_error": "On alloys and other crystals with few anions or none in our tests, it missed measured formation enthalpies by 0.05 eV per atom and volumes by 1.5% on average. Its competing phases and elements may have used any of our builds. Put on one zero, their energies agreed within 0.13 meV per atom in nine of ten, but about one magnetic run in fifty ended in another state."}, "notes": ["A learned potential took the relaxation's first steps, and DFT finished it. No distortion of lower symmetry was looked for, except any that an order of spins or orbitals brings, so the crystal may be unstable against one.", "The hull is built from a list of measured and predicted phases of these elements, in the same method. Most of those were relaxed by a learned potential and then loosely by DFT, which in a few left the potential's cell as it was.", "In our tests the cohesive energies of 22 transition metals missed by 0.4 eV per atom on average, and a compound carries its elements' errors in proportion.", "The states at the Fermi level are averaged over about 0.1 eV.", "A label such as Cu1 counts that element's sites, in the structure's order.", "The formation energy is relative to fcc Cu, α-Ga and diamond Ge.", "Our list of phases has no other structure of this formula, so none was compared."], "structure": {"origin_choice": 2, "cell": {"a": 4.019, "b": 5.019, "c": 6.821}, "sites": [["Cu", "2a", 0.25, 0.25, 0.0842], ["Cu", "4e", 0.25, 0.5037, 0.7449], ["Ga", "2b", 0.25, 0.75, 0.1214], ["Ge", "2a", 0.25, 0.25, 0.4345]], "relaxed_in": "r²SCAN", "before_relaxation": {"source": "a calculated one from the Alexandria database", "space_group": "Pmmn", "origin_choice": 2, "cell": {"a": 4.077, "b": 5.095, "c": 6.897}, "sites": [["Cu", "2a", 0.25, 0.25, 0.082], ["Cu", "4e", 0.25, 0.5045, 0.7457], ["Ga", "2b", 0.25, 0.75, 0.1281], ["Ge", "2a", 0.25, 0.25, 0.4346]]}}, "values": {"formation_energy_eV_per_atom": 0.006, "energy_above_hull_meV_per_atom": 89, "cohesive_energy_eV_per_atom": 3.67, "band_gap_eV": 0.0, "states_at_fermi_level_per_eV_per_atom": 0.26, "unenhanced_sommerfeld_coefficient_mJ_per_K2_per_mol_of_atoms": 0.62, "density_g_per_cm3": 8.04, "volume_Å3_per_atom": 13.76, "magnetic_order": "none", "dimensions_of_bonding": 3, "is_polar": false, "nearest_neighbours_Å": {"Cu–Ge": 2.39, "Cu–Ga": 2.45}, "neighbours": {"Cu1": "1 Ge at 2.39 Å, 4 Ga (2 at 2.45 and 2 at 2.52 Å) and 6 Cu (4 at 2.63 and 2 at 2.64 Å)", "Cu2": "3 Ge (1 at 2.47 and 2 at 2.66 Å), 5 Cu at 2.47 to 2.64 Å and 3 Ga (2 at 2.55 and 1 at 2.85 Å)", "Ga": "10 Cu at 2.45 to 2.85 Å", "Ge": "7 Cu (1 at 2.39, 2 at 2.47 and 4 at 2.66 Å)"}, "shortest_distances_of_other_pairs_Å": {"Ga–Ge": 3.3, "Ge–Ge": 3.34, "Ga–Ga": 3.62}, "lowest_mixture_of_other_formulas": [{"formula": "Cu3Ga", "space_group": "P6_3/mmc", "share_of_atoms": 0.8, "formation_energy_eV_per_atom": -0.105, "structure_is_from": "the Materials Project"}, {"formula": "Ge", "share_of_atoms": 0.2}], "energy_above_that_mixture_meV_per_atom": 89}, "notes_on_the_results": {"notes": ["No lower state came from starting with parallel spins."]}, "run_times": {"relaxation_and_ground_state": ["The learned potential PET-MAD, first guess at the structure, which DFT may not use (10 atoms): 18 s on 4 vCPUs (Intel Xeon).", "r²SCAN single point, 5 runs (10 atoms): from 17 s (72 k-points, spin-polarised) to 37 s (630 k-points) on 4 vCPUs (Intel Xeon), summing to 2.1 min.", "r²SCAN relaxation, 2 runs (10 atoms): 8 s (280 k-points, 5 steps) and 9 s (630 k-points, 4 steps) on 16 vCPUs (AMD EPYC).", "r²SCAN single point with band energies (10 atoms, 300 k-points, bands at 290 k-points): 13 s on 16 vCPUs (AMD EPYC).", "Together these used 17 vCPU-minutes."]}}